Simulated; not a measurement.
{"formula": "Ba2Y(CO3)2F3", "space_group": "Pbcn", "property": "phonon spectrum", "method": {"name": "harmonic phonons by finite displacements in r²SCAN", "program": "The DFT code for the forces and phonopy 4.13 for the interpolation, with our own scripts for the force constants and sums", "known_error": "In our tests of r²SCAN on insulators without moments, the highest optical frequency at Γ, without any longitudinal shift, was typically 1.3% from the measured one (91 crystals) and the entropy at 298 K 1.2% (62), with nine in ten within about 6 and 4%, but one soft polar mode was 30% too low."}, "notes": ["The force constants are from frozen waves at 8 distinct wavevectors, on a superlattice that is at least 13 Å across.", "The LO–TO splitting is from Born charges and ε∞ found by perturbation theory with r²SCAN.", "The optical frequencies at Γ are without the shift of the longitudinal modes.", "The sums over the modes are given whether or not the crystal survives to each temperature, and leave out anharmonicity and thermal expansion.", "An instability between the calculated wavevectors could be missed, as could a weak one to a uniform strain.", "The Debye temperature is that of a Debye spectrum with the same mean frequency, and can lie far from the usual one, which rests on the sound waves.", "The dispersion's lines are in the reciprocal axes of the conventional cell, and run from Γ up to the wave that doubles the primitive cell. A point with * is interpolated, which is least sure for the lowest branches, and can make a real mode imaginary. At ζ = 0 the longitudinal modes have their shift for that direction. Only the lowest and the highest modes are listed, and … stands for the rest.", "Wavevectors q are in the reciprocal axes of the conventional cell.", "The remaining notes are on the crystal's structure and ground state.", "The gap in r²SCAN is typically 20 to 30% too narrow, by our tests."], "values": {"has_imaginary_modes": false, "highest_frequency_cm-1": 1588, "optical_frequencies_at_gamma_cm-1": [57, 66, 68, 69, 71, 73, 80, 82, 85, 86, 88, 93, 94, 95, 98, 100, 100, 103, 104, 104, 107, 110, 111, 115, 119, 122, 126, 131, 134, 136, 138, 139, 147, 148, 153, 157, 158, 159, 161, 161, 162, 162, 166, 167, 170, 171, 171, 182, 184, 188, 188, 189, 190, 195, 200, 206, 207, 208, 210, 214, 215, 217, 219, 220, 220, 223, 226, 228, 230, 231, 232, 234, 235, 239, 239, 240, 243, 247, 248, 250, 250, 255, 258, 258, 262, 263, 263, 264, 264, 270, 271, 271, 272, 273, 277, 277, 279, 282, 282, 284, 284, 287, 290, 290, 298, 302, 303, 303, 307, 323, 335, 337, 342, 343, 344, 347, 353, 694, 695, 697, 699, 699, 699, 699, 700, 715, 716, 720, 721, 723, 723, 732, 732, 845, 845, 846, 846, 851, 851, 855, 855, 1089, 1090, 1090, 1091, 1091, 1092, 1092, 1092, 1386, 1395, 1396, 1405, 1410, 1424, 1426, 1473, 1485, 1498, 1501, 1506, 1517, 1531, 1557, 1587], "highest_longitudinal_frequency_at_gamma_cm-1": 1588, "frequencies_at_zone_boundary_cm-1": {"q = (0, 0, 1/2)": [32, 32, 39, 39, 69, 69, 73, 73, 78, 78, 84, 84, 88, 88, 89, 89, 93, 93, 100, 100, 102, 102, 107, 107, 107, 107, 109, 109, 122, 122, 127, 127, 141, 141, 148, 148, 151, 151, 158, 158, 163, 163, 164, 164, 167, 167, 170, 170, 176, 176, 183, 183, 189, 189, 189, 189, 198, 198, 206, 206, 208, 208, 216, 216, 218, 218, 221, 221, 225, 225, 226, 226, 234, 234, 234, 234, 240, 240, 245, 245, 249, 249, 252, 252, 256, 256, 260, 260, 263, 263, 264, 264, 265, 265, 271, 271, 273, 273, 282, 282, 283, 283, 286, 286, 295, 295, 298, 298, 301, 301, 328, 328, 330, 330, 337, 337, 344, 344, 357, 357, 695, 695, 698, 698, 699, 699, 700, 700, 716, 716, 721, 721, 723, 723, 732, 732, 845, 845, 846, 846, 851, 851, 855, 855, 1089, 1089, 1091, 1091, 1091, 1091, 1092, 1092, 1389, 1389, 1401, 1401, 1419, 1419, 1471, 1471, 1500, 1500, 1506, 1506, 1522, 1522, 1574, 1574], "q = (1/2, 0, 0)": [41, 41, 46, 46, 66, 66, 74, 74, 77, 77, 87, 87, 88, 88, 90, 90, 94, 94, 100, 100, 104, 104, 107, 107, 112, 112, 114, 114, 128, 128, 129, 129, 135, 135, 137, 137, 152, 152, 153, 153, 157, 157, 158, 158, 161, 161, 166, 166, 182, 182, 184, 184, 192, 192, 192, 192, 201, 201, 202, 202, 211, 211, 214, 214, 216, 216, 220, 220, 228, 228, 230, 230, 234, 234, 236, 236, 241, 241, 242, 242, 250, 250, 250, 250, 258, 258, 262, 262, 266, 266, 267, 267, 269, 269, 270, 270, 277, 277, 284, 284, 284, 284, 285, 285, 291, 291, 291, 291, 306, 306, 320, 320, 329, 329, 341, 341, 349, 349, 353, 353, 695, 695, 696, 696, 700, 700, 701, 701, 717, 717, 718, 718, 728, 728, 729, 729, 845, 845, 845, 845, 854, 854, 854, 854, 1090, 1090, 1090, 1090, 1092, 1092, 1092, 1092, 1391, 1391, 1395, 1395, 1421, 1421, 1454, 1454, 1492, 1492, 1498, 1498, 1552, 1552, 1587, 1587], "q = (1/2, 0, 1/2)": [55, 55, 55, 55, 60, 60, 60, 60, 87, 87, 87, 87, 91, 91, 91, 91, 97, 97, 97, 97, 104, 104, 104, 104, 107, 107, 107, 107, 124, 124, 124, 124, 141, 141, 141, 141, 153, 153, 153, 153, 156, 156, 156, 156, 163, 163, 163, 163, 183, 183, 183, 183, 193, 193, 193, 193, 201, 201, 201, 201, 213, 213, 213, 213, 218, 218, 218, 218, 229, 229, 229, 229, 234, 234, 234, 234, 245, 245, 245, 245, 250, 250, 250, 250, 255, 255, 255, 255, 266, 266, 266, 266, 271, 271, 271, 271, 276, 276, 276, 276, 288, 288, 288, 288, 293, 293, 293, 293, 316, 316, 316, 316, 333, 333, 333, 333, 350, 350, 350, 350, 695, 695, 695, 695, 700, 700, 700, 700, 717, 717, 717, 717, 728, 728, 728, 728, 845, 845, 845, 845, 854, 854, 854, 854, 1090, 1090, 1090, 1090, 1092, 1092, 1092, 1092, 1391, 1391, 1391, 1391, 1442, 1442, 1442, 1442, 1495, 1495, 1495, 1495, 1567, 1567, 1567, 1567], "q = (0, 1/2, 0)": [55, 55, 64, 64, 70, 70, 72, 72, 74, 74, 76, 76, 80, 80, 83, 83, 94, 94, 96, 96, 98, 98, 101, 101, 107, 107, 119, 119, 129, 129, 135, 135, 137, 137, 145, 145, 148, 148, 149, 149, 157, 157, 160, 160, 163, 163, 170, 170, 178, 178, 182, 182, 192, 192, 196, 196, 196, 196, 198, 198, 210, 210, 212, 212, 216, 216, 216, 216, 225, 225, 231, 231, 232, 232, 241, 241, 241, 241, 246, 246, 254, 254, 255, 255, 258, 258, 261, 261, 264, 264, 265, 265, 266, 266, 268, 268, 277, 277, 279, 279, 282, 282, 290, 290, 294, 294, 299, 299, 301, 301, 318, 318, 328, 328, 340, 340, 346, 346, 361, 361, 696, 696, 697, 697, 699, 699, 700, 700, 718, 718, 718, 718, 727, 727, 728, 728, 848, 848, 848, 848, 852, 852, 854, 854, 1090, 1090, 1090, 1090, 1092, 1092, 1092, 1092, 1391, 1391, 1399, 1399, 1416, 1416, 1448, 1448, 1503, 1503, 1513, 1513, 1538, 1538, 1552, 1552], "q = (1/2, 1/2, 0)": [58, 58, 68, 68, 69, 69, 71, 71, 73, 73, 78, 78, 80, 80, 84, 84, 88, 88, 93, 93, 102, 102, 103, 103, 109, 109, 115, 115, 126, 126, 129, 129, 139, 139, 141, 141, 148, 148, 154, 154, 159, 159, 159, 159, 164, 164, 164, 164, 181, 181, 186, 186, 192, 192, 196, 196, 200, 200, 203, 203, 210, 210, 210, 210, 220, 220, 224, 224, 225, 225, 225, 225, 233, 233, 238, 238, 239, 239, 241, 241, 248, 248, 249, 249, 257, 257, 257, 257, 260, 260, 264, 264, 273, 273, 275, 275, 276, 276, 281, 281, 284, 284, 286, 286, 289, 289, 302, 302, 312, 312, 318, 318, 331, 331, 337, 337, 349, 349, 353, 353, 695, 695, 696, 696, 700, 700, 700, 700, 718, 718, 718, 718, 727, 727, 728, 728, 848, 848, 849, 849, 852, 852, 853, 853, 1090, 1090, 1090, 1090, 1092, 1092, 1092, 1092, 1394, 1394, 1394, 1394, 1418, 1418, 1448, 1448, 1511, 1511, 1513, 1513, 1539, 1539, 1550, 1550], "q = (0, 1/2, 1/2)": [58, 58, 58, 58, 67, 67, 67, 67, 76, 76, 76, 76, 86, 86, 86, 86, 96, 96, 96, 96, 102, 102, 102, 102, 113, 113, 113, 113, 124, 124, 124, 124, 143, 143, 143, 143, 148, 148, 148, 148, 160, 160, 160, 160, 166, 166, 166, 166, 180, 180, 180, 180, 194, 194, 194, 194, 197, 197, 197, 197, 209, 209, 209, 209, 217, 217, 217, 217, 229, 229, 229, 229, 238, 238, 238, 238, 244, 244, 244, 244, 252, 252, 252, 252, 259, 259, 259, 259, 262, 262, 262, 262, 268, 268, 268, 268, 275, 275, 275, 275, 288, 288, 288, 288, 295, 295, 295, 295, 311, 311, 311, 311, 333, 333, 333, 333, 356, 356, 356, 356, 696, 696, 696, 696, 699, 699, 699, 699, 718, 718, 718, 718, 728, 728, 728, 728, 848, 848, 848, 848, 853, 853, 853, 853, 1090, 1090, 1090, 1090, 1092, 1092, 1092, 1092, 1394, 1394, 1394, 1394, 1434, 1434, 1434, 1434, 1508, 1508, 1508, 1508, 1545, 1545, 1545, 1545], "q = (1/2, 1/2, 1/2)": [63, 63, 63, 63, 67, 67, 67, 67, 77, 77, 77, 77, 81, 81, 81, 81, 93, 93, 93, 93, 103, 103, 103, 103, 114, 114, 114, 114, 125, 125, 125, 125, 139, 139, 139, 139, 152, 152, 152, 152, 156, 156, 156, 156, 165, 165, 165, 165, 185, 185, 185, 185, 192, 192, 192, 192, 200, 200, 200, 200, 210, 210, 210, 210, 225, 225, 225, 225, 226, 226, 226, 226, 234, 234, 234, 234, 243, 243, 243, 243, 246, 246, 246, 246, 257, 257, 257, 257, 262, 262, 262, 262, 272, 272, 272, 272, 278, 278, 278, 278, 286, 286, 286, 286, 295, 295, 295, 295, 320, 320, 320, 320, 330, 330, 330, 330, 352, 352, 352, 352, 695, 695, 695, 695, 700, 700, 700, 700, 718, 718, 718, 718, 728, 728, 728, 728, 849, 849, 849, 849, 852, 852, 852, 852, 1090, 1090, 1090, 1090, 1092, 1092, 1092, 1092, 1392, 1392, 1392, 1392, 1434, 1434, 1434, 1434, 1512, 1512, 1512, 1512, 1544, 1544, 1544, 1544]}, "dispersion_cm-1": {"(ζ, 0, 0)": {"ζ = 0": [0, 0, 0, 57, 66, 69, 69, 71, 73, 80, 82, 85, 86, 88, 93, 95, 98, "…", 1506, 1531, 1557, 1587, 1588], "ζ = 1/4*": [21, 24, 43, 59, 63, 63, 68, 70, 75, 79, 84, 87, 88, 88, 93, "…", 1501, 1539, 1558, 1587, 1588], "ζ = 1/2": [41, 41, 46, 46, 66, 66, 74, 74, 77, 77, 87, 87, 89, 89, 90, 90, 94, 94, 100, 100, 104, 104, 107, 107, 112, 112, 114, 114, 128, 128, "…", 1454, 1454, 1492, 1492, 1498, 1498, 1552, 1552, 1587, 1587]}, "(0, ζ, 0)": {"ζ = 0": [0, 0, 0, 57, 66, 68, 69, 71, 73, 80, 82, 85, 86, 88, 93, 94, 95, "…", 1517, 1531, 1537, 1557, 1587], "ζ = 1/4*": [31, 33, 51, 63, 65, 66, 69, 71, 75, 75, 79, 83, 84, 84, 88, 89, "…", 1513, 1526, 1540, 1552, 1575], "ζ = 1/2": [55, 55, 64, 64, 70, 70, 72, 72, 74, 74, 76, 76, 80, 80, 83, 83, 94, 94, 96, 96, 98, 98, 101, 101, 107, 107, 119, 119, 129, 129, "…", 1448, 1448, 1503, 1503, 1513, 1513, 1538, 1538, 1552, 1552]}, "(0, 0, ζ)": {"ζ = 0": [0, 0, 0, 57, 66, 68, 69, 71, 73, 80, 82, 85, 86, 88, 93, 94, 95, "…", 1507, 1517, 1531, 1557, 1587], "ζ = 1/4*": [16, 20, 37, 47, 56, 69, 72, 76, 77, 79, 83, 84, 86, 91, 91, "…", 1507, 1518, 1527, 1563, 1583], "ζ = 1/2": [32, 32, 39, 39, 69, 69, 73, 73, 78, 78, 84, 84, 88, 88, 89, 89, 93, 93, 100, 100, 102, 102, 107, 107, 107, 107, 109, 109, 123, 123, "…", 1471, 1471, 1500, 1500, 1507, 1507, 1522, 1522, 1574, 1574]}}, "density_of_states": {"bin_width_cm-1": 100, "percent_of_modes": [12, 23, 30, 7, 0, 0, 4, 6, 5, 0, 5, 0, 0, 2, 3, 4]}, "mean_frequency_cm-1": 442, "mean_frequency_by_element_cm-1": {"Ba": 105, "Y": 192, "C": 1011, "O": 504, "F": 246}, "debye_temperature_of_the_mean_frequency_K": 848, "widest_gap_cm-1": 315, "branch_groups": [{"branches": 120, "range_cm-1": [0, 379], "kinetic_energy_percent": {"O": 36, "F": 30, "Ba": 20}}, {"branches": 8, "range_cm-1": [694, 701], "kinetic_energy_percent": {"O": 94}}, {"branches": 8, "range_cm-1": [715, 733], "kinetic_energy_percent": {"O": 92}}, {"branches": 8, "range_cm-1": [845, 855], "kinetic_energy_percent": {"C": 78, "O": 22}}, {"branches": 8, "range_cm-1": [1089, 1093], "kinetic_energy_percent": {"O": 99}}, {"branches": 8, "range_cm-1": [1386, 1473], "kinetic_energy_percent": {"C": 73, "O": 27}}, {"branches": 8, "range_cm-1": [1485, 1588], "kinetic_energy_percent": {"C": 72, "O": 27}}], "zero_point_energy_meV_per_atom": 82.2, "vibrational_free_energy_meV_per_atom": {"50 K": 82, "100 K": 80, "200 K": 68, "298 K": 49, "600 K": -43, "1000 K": -217}, "vibrational_entropy_J_per_K_mol_atoms": {"50 K": 1.9, "100 K": 6.4, "200 K": 15.2, "298 K": 21.9, "600 K": 35.8, "1000 K": 47.4}, "isochoric_heat_capacity_J_per_K_mol_atoms": {"50 K": 3.9, "100 K": 9.7, "200 K": 15.3, "298 K": 17.9, "600 K": 21.8, "1000 K": 23.5}, "isochoric_specific_heat_at_298_K_J_per_g_K": 0.464, "mean_on_site_force_constant_N_per_m": {"Ba": 107, "Y": 237, "C": 901, "O": 391, "F": 74}, "rms_displacement_along_one_axis_at_298_K_Å": {"Ba": 0.09, "Y": 0.079, "C": 0.088, "O": 0.109, "F": 0.109}, "rms_displacement_along_one_axis_at_0_K_Å": {"Ba": 0.037, "Y": 0.036, "C": 0.052, "O": 0.063, "F": 0.064}, "rms_displacement_by_axis_at_298_K_Å": {"Ba": {"a": 0.096, "b": 0.089, "c": 0.083}, "Y": {"a": 0.077, "b": 0.084, "c": 0.075}, "C": {"a": 0.087, "b": 0.09, "c": 0.088}, "O": {"a": 0.105, "b": 0.118, "c": 0.103}, "F": {"a": 0.115, "b": 0.107, "c": 0.103}}}, "structure": {"cell": {"a": 9.467, "b": 6.96, "c": 11.805}, "sites": [["Ba", "8d", 0.1203, 0.2382, 0.0711], ["Y", "4c", 0, 0.7726, 0.25], ["C", "8d", 0.1943, 0.4795, 0.3204], ["O", "8d", 0.0894, 0.4797, 0.8862], ["O", "8d", 0.1876, 0.4562, 0.7176], ["O", "8d", 0.202, 0.1197, 0.8552], ["F", "4c", 0, 0.1003, 0.25], ["F", "8d", 0.0941, 0.1504, 0.578]], "relaxed_in": "r²SCAN", "starting_structure": "a measured one from the Crystallography Open Database"}, "ground_state": {"method": "r²SCAN", "program": "dft", "energy_above_hull_meV_per_atom": 0, "magnetic_order": "none"}, "notes_on_the_results": {"notes": ["The zone's boundary is listed only where a wave doubles the cell. The softest mode there has 53% of its kinetic energy on Ba, 17% on O and 17% on Y, and moves the atoms mostly along a."]}, "run_times": {"this_property": ["r²SCAN single point (56 atoms, 16 k-points): 54 s on 4 vCPUs (AMD EPYC).", "r²SCAN single point, 194 runs: from 9 s (56 atoms, 16 k-points) to 76 s (112 atoms, 2×2×2 k-mesh) on 16 vCPUs, summing to 1.7 h.", "r²SCAN DFPT permittivity and Born charges with their ground state (56 atoms, 12 k-points, further k-points of its own for the field's response): 35 s on 16 vCPUs (AMD EPYC).", "phonopy, phonon spectrum and thermal properties from given force constants (56 atoms): 16 s on 4 vCPUs (AMD EPYC).", "phonopy, phonon density of states from given force constants (56 atoms): 5 s on 4 vCPUs (AMD EPYC).", "phonopy, phonon dispersion from given force constants (56 atoms): 4 s on 4 vCPUs (AMD EPYC).", "Together these used 28 vCPU-hours."]}}